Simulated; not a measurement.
{"formula": "C2H8N8O6Sr", "space_group": "C2/c", "property": "relaxed structure and formation energy", "method": {"name": "r²SCAN+rVV10", "program": "dft", "known_error": "On molecular and organic crystals with hydrogen in our tests, none with a Hubbard U, it put 14 formation energies 0.1 eV per atom below their measured enthalpies, and made volumes 5% too small, on average. Its competing phases and elements may have used any of our builds. Put on one zero, their energies agreed within 0.13 meV per atom in nine of ten, but about one magnetic run in fifty ended in another state."}, "notes": ["A learned potential took the relaxation's first steps, and DFT finished it. No distortion of lower symmetry was looked for, except any that an order of spins or orbitals brings, so the crystal may be unstable against one.", "The hull is built from a list of measured and predicted phases of these elements, in the same method. Most of those were relaxed by a learned potential and then loosely by DFT, which in a few left the potential's cell as it was.", "The formation energy leaves out zero-point energy, which matters with so much hydrogen.", "An organic compound can lie far above the hull and still keep, since its bonds change only over high barriers.", "The groups are judged by their atoms' distances, and leave out bonds to metals.", "A label such as O1 counts that element's sites, in the structure's order.", "The formation energy is relative to fcc Sr (ferromagnetic in r²SCAN+rVV10, unlike the real metal; the moments lower that metal by about 8 meV per Sr atom), graphite, O₂ molecules, N₂ molecules and H₂ molecules.", "Our list of phases has no other structure of this formula, so none was compared.", "The gap in r²SCAN+rVV10 is typically 20 to 30% too narrow, by our tests."], "values": {"formation_energy_eV_per_atom": -0.628, "energy_above_hull_meV_per_atom": 337, "cohesive_energy_eV_per_atom": 4.29, "band_gap_eV": 3.67, "gap_is_direct": false, "least_direct_gap_eV": 3.74, "density_g_per_cm3": 2.22, "volume_Å3_per_atom": 9.8, "magnetic_order": "none", "covalent_groups_of_non_metals_per_formula_unit": {"C2N8O2": 1, "H2O": 4}, "dimensions_of_bonding": 1, "is_polar": false, "nearest_neighbours_Å": {"O–H": 0.97, "O–N": 1.3, "N–N": 1.31, "C–N": 1.34, "Sr–O": 2.5}, "neighbours": {"Sr": "6 O (2 at 2.50, 2 at 2.53 and 2 at 2.59 Å) and 2 N at 2.75 Å", "C": "2 N at 1.34 and 1.36 Å and 1 C at 1.43 Å", "O1": "1 N at 1.30 Å and 1 Sr at 2.59 Å", "O2 and O3": "2 H at 0.97 to 0.98 Å (106 to 108° apart) and 1 Sr at 2.50 to 2.53 Å", "N1": "1 N at 1.33 Å, 1 C at 1.34 Å (N–N–C 106°) and 1 Sr at 2.75 Å", "N2": "1 O at 1.30 Å, 1 N at 1.34 Å and 1 C at 1.36 Å", "N3 and N4": "2 N at 1.31 to 1.34 Å (107 to 111° apart)", "H1 and H4": "1 O at 0.97 to 0.98 Å, facing 1 O at 1.84 to 1.92 Å (O–H···O 171 to 176°)", "H2 and H3": "1 O at 0.97 to 0.98 Å, facing 1 N at 1.89 to 1.90 Å (O–H···N 166 to 167°)"}, "lowest_mixture_of_other_formulas": [{"formula": "(NH4)2CO3·H2O", "space_group": "Pnma", "share_of_atoms": 0.34, "formation_energy_eV_per_atom": -0.855, "structure_is_from": "OQMD"}, {"formula": "N2", "space_group": "P4_2/mnm", "share_of_atoms": 0.24, "formation_energy_eV_per_atom": -0.047, "structure_is_from": "the Materials Project"}, {"formula": "NH4CH2O2N", "space_group": "Ibam", "share_of_atoms": 0.22, "formation_energy_eV_per_atom": -0.731, "structure_is_from": "the Materials Project"}, {"formula": "SrCO3", "space_group": "Pnma", "share_of_atoms": 0.2, "formation_energy_eV_per_atom": -2.512, "structure_is_from": "the Materials Project"}], "energy_above_that_mixture_meV_per_atom": 337}, "structure": {"cell": {"a": 11.771, "b": 5.654, "c": 15.494, "beta": 108.09}, "sites": [["Sr", "4e", 0, 0.0204, 0.25], ["C", "8f", 0.0335, 0.1039, 0.4974], ["O", "8f", 0.1037, 0.2245, 0.6545], ["O", "8f", 0.1515, 0.335, 0.2548], ["O", "8f", 0.1701, 0.2155, 0.8547], ["N", "8f", 0.0497, 0.1972, 0.4228], ["N", "8f", 0.0917, 0.2434, 0.5688], ["N", "8f", 0.116, 0.3896, 0.4495], ["N", "8f", 0.1419, 0.4215, 0.5369], ["H", "8f", 0.1366, 0.4801, 0.2192], ["H", "8f", 0.1581, 0.3646, 0.8827], ["H", "8f", 0.2406, 0.1386, 0.8951], ["H", "8f", 0.2379, 0.3276, 0.283]], "relaxed_in": "r²SCAN+rVV10", "before_relaxation": {"source": "a calculated one from the Materials Cloud three-dimensional crystals database, as copied in the data set Massive Atomic Diversity", "space_group": "C2/c", "cell": {"a": 11.991, "b": 5.584, "c": 15.468, "beta": 108.63}, "sites": [["Sr", "4e", 0, 0.0329, 0.25], ["C", "8f", 0.0337, 0.1048, 0.4982], ["O", "8f", 0.1087, 0.217, 0.6574], ["O", "8f", 0.153, 0.3386, 0.2536], ["O", "8f", 0.1631, 0.2079, 0.8569], ["N", "8f", 0.0484, 0.204, 0.4237], ["N", "8f", 0.0947, 0.2408, 0.5714], ["N", "8f", 0.1161, 0.3948, 0.4518], ["N", "8f", 0.1448, 0.4211, 0.5402], ["H", "8f", 0.1386, 0.4937, 0.2211], ["H", "8f", 0.1534, 0.3604, 0.887], ["H", "8f", 0.2365, 0.1294, 0.8944], ["H", "8f", 0.2395, 0.3289, 0.283]]}}, "notes_on_the_results": {"notes": ["The strongest bonds, judged by their lengths, form chains, and the shortest contact between those is O–H at 1.84 Å. Between atoms other than H it is O–O at 2.81 Å.", "No moments survive from a start with parallel spins.", "The band gap is indirect, from Γ to the zone-boundary point k = (0.5, 0.5, 0). The least direct gap lies at Γ. Here k is in the reciprocal axes of the conventional cell."]}, "run_times": {"relaxation_and_ground_state": ["The learned potential PET-MAD, first guess at the structure, which DFT may not use (50 atoms): 32 s on 4 vCPUs (AMD EPYC).", "r²SCAN+rVV10 single point (50 atoms, 25 k-points, spin-polarised): 21 s on 16 vCPUs (Intel Xeon).", "r²SCAN+rVV10 relaxation, 2 runs (50 atoms): 24 s (98 k-points, 2 steps) and 38 s (25 k-points, 12 steps) on 16 vCPUs (Intel Xeon).", "r²SCAN+rVV10 single point with band energies, 2 runs (50 atoms, 25 k-points): 12 s (bands at 13 k-points) and 29 s (bands at 41 k-points) on 16 vCPUs (Intel Xeon).", "Together these used 35 vCPU-minutes."]}}